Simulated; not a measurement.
{"formula": "Fe3Ir2", "space_group": "C2/m", "property": "relaxed structure and formation energy", "method": {"name": "r²SCAN", "program": "dft", "known_error": "On magnetic metals in our tests, it missed measured formation enthalpies by 0.08 eV per atom and volumes by 2% on average. Its competing phases and elements may have used one too. Put on one zero, their energies agreed within 0.13 meV per atom in nine of ten, but about one magnetic run in fifty ended in another state."}, "notes": ["A learned potential took the relaxation's first steps, and DFT finished it. No distortion of lower symmetry was looked for, except any that an order of spins or orbitals brings, so the crystal may be unstable against one.", "The values with spin–orbit coupling rest on a further run, with no atom moved and the spins started along c. All the others leave it out.", "The hull is built from a list of measured and predicted phases of these elements, in the same method. Most of those were relaxed by a learned potential and then loosely by DFT, which in a few left the potential's cell as it was.", "In our tests the cohesive energies of 22 transition metals missed by 0.4 eV per atom on average, and a compound carries its elements' errors in proportion.", "The states at the Fermi level are averaged over about 0.1 eV.", "A label such as Fe1 counts that element's sites, in the structure's order.", "The formation energy is relative to ferromagnetic bcc Fe and fcc Ir.", "Our list of phases has no other structure of this formula, so none was compared.", "r²SCAN puts the magnetic metals Cr, Fe and Co too low in energy beside many of their compounds, so one that has been made can seem unstable, most of all where that element is among its competing phases. In our tests, the formation energies of CoSb, Co₂P, Zr₂Co, HfCo₂, FeGe, FeSi and Cr₃Si lay about 0.1 to 0.2 eV per atom above measured ones, but those of Pt's alloys with Cr or Fe (CrPt₃, FePt, FePt₃ and Fe₃Pt) lay about as far below.", "r²SCAN can give a metal moments that are too large, or that the real one lacks, and can choose the wrong order."], "values": {"formation_energy_eV_per_atom": -0.087, "energy_above_hull_meV_per_atom": 99, "cohesive_energy_eV_per_atom": 5.74, "band_gap_eV": 0.0, "states_at_fermi_level_per_eV_per_atom": 0.61, "unenhanced_sommerfeld_coefficient_mJ_per_K2_per_mol_of_atoms": 1.43, "density_g_per_cm3": 14.09, "volume_Å3_per_atom": 13.01, "magnetic_order": "antiferromagnetic", "kind_of_order_is_decided_in_this_method": true, "net_moment_μB_per_formula_unit": 0.0, "formation_energy_with_spin_orbit_eV_per_atom": -0.087, "band_gap_with_spin_orbit_eV": 0.0, "states_at_fermi_level_with_spin_orbit_per_eV_per_atom": 0.62, "dimensions_of_bonding": 3, "is_polar": false, "nearest_neighbours_Å": {"Fe–Fe": 2.56, "Fe–Ir": 2.58}, "neighbours": {"Fe1": "6 Ir (4 at 2.59 and 2 at 2.67 Å) and 6 Fe (2 at 2.67 and 4 at 2.68 Å) [cuboctahedron]", "Fe2": "6 Fe at 2.56 to 2.68 Å and 6 Ir (1 at 2.58, 4 at 2.63 and 1 at 2.67 Å) [cuboctahedron]", "Ir": "9 Fe at 2.58 to 2.67 Å and 3 Ir (1 at 2.65 and 2 at 2.73 Å) [cuboctahedron]"}, "lowest_mixture_of_other_formulas": [{"formula": "FeIr", "space_group": "Pm-3m", "share_of_atoms": 0.6, "formation_energy_eV_per_atom": -0.2, "structure_is_by_analogy": true}, {"formula": "Fe3Ir", "space_group": "P4/mmm", "share_of_atoms": 0.4, "formation_energy_eV_per_atom": -0.164, "structure_is_by_analogy": true}], "energy_above_that_mixture_meV_per_atom": 99}, "structure": {"cell": {"a": 8.169, "b": 3.747, "c": 5.831, "beta": 133.19}, "sites": [["Fe", "2a", 0, 0, 0], ["Fe", "4i", 0.1964, 0, 0.599], ["Ir", "4i", 0.4088, 0, 0.205]], "relaxed_in": "r²SCAN", "before_relaxation": {"source": "a calculated one from the Alexandria database", "space_group": "C2/m", "cell": {"a": 8.286, "b": 3.69, "c": 5.871, "beta": 134.43}, "sites": [["Fe", "2a", 0, 0, 0], ["Fe", "4i", 0.2032, 0, 0.6045], ["Ir", "4i", 0.4037, 0, 0.2035]]}}, "run_times": {"relaxation_and_ground_state": ["The learned potential PET-OMat, first guess at the structure, which DFT may not use (5 atoms): 9 s on 4 vCPUs (AMD EPYC).", "r²SCAN single point, 20 runs: from 6 s (5 atoms, 160 k-points, spin-polarised) to 44 s (10 atoms, 384 k-points, spin-polarised, light settings) on 4 vCPUs, summing to 6.9 min.", "r²SCAN single point, 4 runs (10 atoms, 384 k-points, spin-polarised, light settings): 6 to 8 s each on 16 vCPUs, summing to 29 s.", "r²SCAN relaxation, 4 runs (spin-polarised): from 20 s (10 atoms, 294 k-points, 3 steps) to 54 s (5 atoms, 640 k-points, 7 steps) on 4 vCPUs, summing to 2.5 min.", "r²SCAN relaxation, 2 runs (spin-polarised): 4 s (5 atoms, 1,296 k-points, 5 steps) and 5 s (10 atoms, 336 k-points, 7 steps) on one H100 GPU.", "r²SCAN single point (5 atoms, 768 k-points, spin-polarised, light settings): 92 s on 4 vCPUs (Intel Xeon Platinum 8259CL).", "r²SCAN single point with band energies (10 atoms, 648 k-points, bands at 414 k-points, spin-polarised): 4 s on one H100 GPU.", "r²SCAN single point with density of states (10 atoms, 192 k-points, 1,536-point k-mesh for the density of states, spin-polarised): 27 s on 16 vCPUs (AMD EPYC).", "r²SCAN+SOC single point with density of states (10 atoms, 192 k-points, 1,536-point k-mesh for the density of states): 3.6 min on 16 vCPUs (AMD EPYC).", "Together these used 1.9 vCPU-hours and 13 s of an H100."]}}